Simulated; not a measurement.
{"series": "Guests as interstitials at the Σ3 (111)[1-10] symmetric tilt boundary of Si (diamond)", "what_changes": "the guest or its charge", "about": "These values are gathered from the members' own records, and the series may have further members that aren't given here. A pair of members is compared in the methods that have both. The methods disagree on it if two put it in opposite orders, each by more than any stated margin, and it's otherwise too close to tell if one is within that margin. Signs are counted likewise. A percentage is null where the mean size is within the margin. Agreement between methods doesn't show that they're right.", "quantities": [{"quantity": "segregation energy, in eV: the guest's lowest form at the boundary less its lowest in the bulk, so negative where it's bound", "methods_and_checks": ["r²SCAN relaxations, from a learned potential's search, with the other methods as single points on those structures, scaled to their own lattices. They're at 0 K, with one guest in a small periodic cell. DD-PBE0 is the dielectric-dependent hybrid, with 8.5% of exact exchange, from r²SCAN's ε∞ of the crystal. A guest is kept to its named sort of site, in the bulk too, though it may prefer another. In our tests on 11 cases in semiconductors, twice the area moved the lowest segregation energy by 0.02 eV on average (5% of the mean size, and at most 0.15 eV). Harder searches on other potentials found a form over 0.05 eV lower, in the bulk or at the boundary, in none of 20 random cases. Too few measurements could be compared to pass or fail our segregation energies in semiconductors. The mean error of r²SCAN was 0.62 eV for 3 enthalpies in polycrystalline Si (52% of their size, with all of ours too weakly bound). The median of three of our higher-energy boundaries stood for a polycrystal."], "members": [{"member": "H as an interstitial, at charge -1", "r²SCAN": -0.19, "HSE06": -0.19, "DD-PBE0": -0.17, "PBEsol": -0.15}, {"member": "H as an interstitial, at charge 0", "r²SCAN": -0.04, "HSE06": -0.02, "DD-PBE0": -0.04, "PBEsol": -0.05}, {"member": "H as an interstitial, at charge +1", "r²SCAN": -0.08, "HSE06": -0.07, "DD-PBE0": -0.08, "PBEsol": -0.08}, {"member": "O as an interstitial, at charge 0", "r²SCAN": -0.03, "HSE06": -0.03, "DD-PBE0": -0.03, "PBEsol": 0.0}, {"member": "F as an interstitial, at charge +1", "r²SCAN": -0.08, "HSE06": -0.09, "DD-PBE0": -0.08, "PBEsol": -0.05}], "agreement": {"margin": 0.05, "all methods": {"on_each_member's_sign": {"agree": 2, "disagree": 0, "too_close_to_tell": 3}, "on_each_pair's_order": {"agree": 4, "disagree": 0, "too_close_to_tell": 6}}, "HSE06 against r²SCAN": {"on_each_member's_sign": {"agree": 3, "disagree": 0, "too_close_to_tell": 2}, "on_each_pair's_order": {"agree": 4, "disagree": 0, "too_close_to_tell": 6}, "mean_difference": 0.004, "mean_absolute_difference_as_percent_of_the_mean_size": 9.5, "mean_absolute_difference_in_changes_between_members_as_percent_of_their_mean_size": 19.4}, "DD-PBE0 against r²SCAN": {"on_each_member's_sign": {"agree": 3, "disagree": 0, "too_close_to_tell": 2}, "on_each_pair's_order": {"agree": 4, "disagree": 0, "too_close_to_tell": 6}, "mean_difference": 0.004, "mean_absolute_difference_as_percent_of_the_mean_size": 4.8, "mean_absolute_difference_in_changes_between_members_as_percent_of_their_mean_size": 11.1}, "PBEsol against r²SCAN": {"on_each_member's_sign": {"agree": 2, "disagree": 0, "too_close_to_tell": 3}, "on_each_pair's_order": {"agree": 4, "disagree": 0, "too_close_to_tell": 6}, "mean_difference": 0.018, "mean_absolute_difference_as_percent_of_the_mean_size": 26.2, "mean_absolute_difference_in_changes_between_members_as_percent_of_their_mean_size": 36.1}}}]}